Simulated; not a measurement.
{"formula": "LaBi3Se6", "space_group": "P2_1/m", "property": "point defect", "of": {"defect": "F on Se's site", "site": ["Se", "2e", 0.9669, 0.25, 0.1111]}, "method": {"name": "r²SCAN+rVV10 supercell at one k-point, searched from several starting structures in PBEsol, corrected for its size, and set against HSE06's band edges", "program": "VASP 6.6.1, with our DFT code for the band edges and the permittivity, and pydefect 0.10.1 for the correction"}, "notes": ["F₂ is taken as no richer than at 1000 K and 1 bar, and all else is at 0 K.", "Only the nearest neighbours are listed, so longer bonds may be left out.", "The remaining notes are on the crystal's structure and ground state.", "Without spin–orbit coupling, the gap in r²SCAN+rVV10 of a compound of Pb, Bi or Po can be far wider than the real one, as it is in PbTe and Bi₂Te₃.", "With spin–orbit coupling a gap in r²SCAN+rVV10 is usually too narrow, so it needn't be nearer the real one than the gap without."], "caution": "Some of these results are doubtful; see the notes after them.", "structure": {"cell": {"a": 12.213, "b": 4.164, "c": 12.117, "beta": 108.36}, "sites": [["La", "2e", 0.1918, 0.25, 0.0419], ["Bi", "2e", 0.3385, 0.25, 0.4434], ["Bi", "2e", 0.5978, 0.25, 0.1505], ["Bi", "2e", 0.9711, 0.25, 0.6905], ["Se", "2e", 0.1193, 0.25, 0.4758], ["Se", "2e", 0.2439, 0.25, 0.8015], ["Se", "2e", 0.5723, 0.25, 0.3958], ["Se", "2e", 0.6065, 0.25, 0.9229], ["Se", "2e", 0.7701, 0.25, 0.7508], ["Se", "2e", 0.9669, 0.25, 0.1111]], "relaxed_in": "r²SCAN+rVV10", "starting_structure": "a calculated one from the Alexandria database"}, "values": {"host_band_gap_eV": 1.57, "stable_charges": [1, -1], "further_charges_may_be_stable": true, "transition_levels": [{"charges": "+1/-1", "above_valence_band_eV": 1.28, "below_conduction_band_eV": 0.29}], "formation_energy_with_fermi_level_at_valence_band_top_eV": {"+1": 0.15, "-1": 2.71}, "formation_energy_with_fermi_level_in_mid_gap_eV": 0.94, "growth_for_these_energies": {"favours_the_defect": "most", "chemical_potentials_from_elements_at_0_K_eV": {"F": -4.61, "Se": -0.73}, "in_equilibrium_with": ["elemental Bi", "solid Bi₂Se₃ from the Materials Project", "solid La₂Se₃ (structure by analogy)", "solid LaSeF from the Materials Project"]}}, "ground_state": {"method": "r²SCAN+rVV10", "program": "our DFT code", "energy_above_hull_meV_per_atom": 3, "magnetic_order": "none"}, "notes_on_the_results": {"notes": ["Charges from +1 to −1 were calculated, in a supercell of 60 atoms whose images lie 12.1 Å apart. There, at one mean-value k-point, away from Γ, VASP relaxed 13 defect structures with PBEsol, and then, with r²SCAN+rVV10, the best at each charge that the defect held. A relaxation stops, often at its first step in the second functional, once it is predicted to gain under 4 meV more in the first or 8 meV in the second, and that gain is counted. One that runs out of steps may have up to 50 meV left. The size correction (after Kumagai and Oba) uses a static permittivity of 24 to 43 by axis. Of three sites it is on the one that is lowest at a charge of +1, by 0.44 and 0.88 eV in PBEsol. Its other charges were started only there, and on another site its levels may differ. Of the six sites that Se has, only three were calculated.", "Aligned by the mean electrostatic potential, HSE06's valence-band top lies 0.18 eV below r²SCAN+rVV10's, and its conduction-band bottom 0.10 eV above r²SCAN+rVV10's, whose gap is 1.29 eV with the supercell's settings. These values leave out spin–orbit coupling, which narrows the ground state's gap by 0.72 eV. Unless it is said below, a deep level stays put while those edges move, so its depth changes by that edge's shift.", "The level (+1/−1) is where those two charges cross, but the charge 0 may be stable between them, since the search for a trapped electron found only one that has at most a quarter of its orbital on any one atom, and whose depth this method can't give. The charge of −1 may not be stable at all, since the state at a charge of 0 may lie lower.", "At a charge of +1, it has 2 La at 2.34 Å and 2 Se at 3.52 Å, where Se had 3 La at 3.04 to 3.11 Å, 2 Bi at 3.09 Å and 2 Se at 3.69 Å (of which 1 La is now 3.89 Å away and 2 Bi are now 3.93 Å away), and lies 1.0 Å off the site. At a charge of −1, it has 2 La at 2.32 Å and 2 Se at 3.49 Å, where Se had 3 La at 3.04 to 3.11 Å, 2 Bi at 3.09 Å and 2 Se at 3.69 Å (of which 1 La is now 3.90 Å away and 2 Bi are now 3.58 Å away), and lies 1.2 Å off the site.", "These energies put the crystal 3 meV per atom above its competing phases of other formulas, which is within the functional's error, so it is taken as level with them, which narrows the chemical potentials' range or fixes them.", "At a charge of −1 the extra electrons spread widely from each of the search's usual starting structures that settled in PBEsol, whose conduction band lies too low. So four distorted starting structures were relaxed again at a k-point where that band lies 0.31 eV higher. The lowest structure that kept those electrons localised was relaxed in r²SCAN+rVV10 at the usual k-point, and kept them there too.", "These further numbers aren't settled. At a charge of 0 the search for a trapped electron found one that is bound by 0.14 eV, but only 24% of it lies on its leading atom. The distortion that traps the electron costs 0.53 eV, so that its light would peak at 0.90 eV.", "The remaining notes are on the crystal's structure and ground state.", "The ground state's band edges weren't searched for again with spin–orbit coupling, so its gap with that may be too wide."], "on_the_method": {"known_error": "Twenty donors' levels were 0.15 eV from measured ones on average, but the seven deeper than 0.1 eV were 0.4 off and the worst 1.4; formation energies were 0.5 eV off for Schottky and Frenkel pairs, nearly all in halides, and a like calculation of neutral oxygen vacancies was 0.8 eV off."}}, "run_times": {"this_property": ["Our DFT code, r²SCAN single point (20 atoms, 18 k-points): 16 s on 4 vCPUs (AMD EPYC).", "Our DFT code, r²SCAN single point (20 atoms, 81 k-points): 19 s on 16 vCPUs (Intel Xeon).", "Our DFT code, r²SCAN single point with band energies, 2 runs (20 atoms, 18 k-points): 16 s (bands at 34 k-points) and 33 s (bands at 67 k-points) on 16 vCPUs (AMD EPYC).", "Our DFT code, r²SCAN single point with band energies, 2 runs (20 atoms): 26 s (18 k-points, bands at 11 k-points) and 33 s (36 k-points, bands at 4 k-points) on 4 vCPUs (AMD EPYC).", "Our DFT code, HSE06 single point with band energies (20 atoms, 36 k-points, bands at 4 k-points): 94 min on 32 vCPUs (AMD EPYC).", "Our DFT code, r²SCAN DFPT Γ-point phonons, permittivity and Born charges with their ground state (20 atoms, 48 k-points, further k-points of its own for the field's response): 6.4 min on 16 vCPUs (AMD EPYC).", "pydefect, finite-size charge corrections, 16 runs: 2 to 4 s each on 4 vCPUs (AMD EPYC), summing to 37 s.", "Its runs, timed or not, include those on the perfect crystal, and any on an element, but not those behind its hull of competing phases."]}}